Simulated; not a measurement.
{"formula": "CuO", "space_group": "P4_2/mmc", "property": "lattice thermal conductivity", "of": {"temperature_K": 300}, "method": {"name": "the phonons' Boltzmann equation with three-phonon, four-phonon and isotope scattering but none by spins, and wave-like tunnelling between branches, on forces from r²SCAN", "program": "The DFT code, phono3py 4.13 and FourPhonon 1.3, with our own scripts for the force constants", "known_error": "In our test of r²SCAN near 300 K on 44 crystals that are bonded in three dimensions, it lay typically 13% above single crystals' measured values and 50% above polycrystals', and one in ten was off by a factor of 2. None of those was a metal or a magnet, or held hydrogen."}, "notes": ["The conductivity is a mean over directions, for the perfect lattice as it is at 0 K, whether or not that survives to this temperature.", "The force constants were fitted to the forces in 70 randomly displaced supercells, with Born charges found by perturbation theory with PBEsol+U, on the crystal as relaxed in that, with a U of 7 eV on Cu.", "The strongest bonds set the cubic forces' share, which says little of a loosely held atom.", "The carriers' medians are weighted by the heat that each mode carries, and that of the free path needn't be the product of the other two. These medians follow whichever modes still carry the heat, so more scattering can raise them.", "Branches are counted from the lowest at each wavevector.", "The phonons' mesh has 3,971 wavevectors, and a listed mode's share of the heat is that of all its equivalent wavevectors together. The modes nearest Γ also stand for the longer waves that the mesh misses, so their shares, and those of the lowest frequencies, depend on the mesh.", "Tunnelling between branches is in the conductivity, and is left out of the shares of the heat and of the medians.", "The grains' walls are taken to scatter every phonon. The values by axis within one grain have the bulk crystal's tunnelling.", "The heat capacity and the diffusivity too are the vibrations' alone.", "Wavevectors q are in the reciprocal axes of the conventional cell.", "The remaining notes are on the crystal's structure and ground state.", "r²SCAN binds monovalent Cu in oxides too weakly against divalent Cu and the metal, by about 0.1 eV for each Cu atom in our test against measurement. So it makes Cu₂O unstable against CuO and Cu, though the real one is stable.", "r²SCAN can choose the wrong magnetic order, or give one to a crystal that really has none."], "caution": "Some of these results are doubtful; see the notes after them.", "structure": {"cell": {"a": 2.894, "c": 5.141}, "sites": [["Cu", "2c", 0, 0.5, 0], ["O", "2e", 0, 0, 0.25]], "relaxed_in": "r²SCAN", "starting_structure": "a calculated one from the Alexandria database"}, "values": {"conductivity_W_per_m_K": 53, "conductivity_by_axis_W_per_m_K": {"a": 62, "b": 62, "c": 35}, "isotopically_pure_conductivity_W_per_m_K": 54, "conductivity_in_100_nm_grains_W_per_m_K": 28, "conductivity_by_axis_within_one_100_nm_grain_W_per_m_K": {"a": 33, "b": 33, "c": 20}, "frequency_below_which_heat_is_carried_in_100_nm_grains_cm-1": {"50%": 108, "90%": 234}, "percent_of_heat_by_the_lowest_three_branches_in_100_nm_grains": 74, "lattice_thermal_diffusivity_mm2_per_s": 17, "isochoric_heat_capacity_MJ_per_m3_K": 3.05, "heat_carriers": {"median_free_path_nm": 94, "median_speed_km_per_s": 4.4, "median_lifetime_ps": 21, "percent_of_heat_capacity_that_carries_half_the_heat": 3.6}, "frequency_below_which_heat_is_carried_cm-1": {"50%": 85, "90%": 186}, "percent_of_heat_by_frequency_cm-1": {"0 to 50": 19, "50 to 75": 20, "75 to 100": 22, "100 to 125": 14, "125 to 150": 7, "150 to 175": 6, "175 to 200": 4, "200 to 225": 3, "225 to 250": 1, "over 250": 5}, "percent_of_heat_by_branch": {"1": 43, "2": 25, "3": 16, "4": 5, "5": 6, "6": 2, "7 to 12": 3}, "modes_that_carry_the_most_heat": [{"branch": 3, "at": "q = (1/19, 0, 0)", "equivalent_wavevectors": 4, "frequency_cm-1": 40, "speed_km_per_s": 6.4, "lifetime_ps": 85, "percent_of_heat": 1.3}, {"branch": 3, "at": "q = (1/19, 0, 1/11)", "equivalent_wavevectors": 8, "frequency_cm-1": 54, "speed_km_per_s": 6.8, "lifetime_ps": 37, "percent_of_heat": 1.1}, {"branch": 3, "at": "q = (1/19, 1/19, 0)", "equivalent_wavevectors": 4, "frequency_cm-1": 44, "speed_km_per_s": 5.0, "lifetime_ps": 130, "percent_of_heat": 1.1}, {"branch": 3, "at": "q = (1/19, 1/19, 1/11)", "equivalent_wavevectors": 8, "frequency_cm-1": 58, "speed_km_per_s": 6.3, "lifetime_ps": 43, "percent_of_heat": 1.0}, {"branch": 2, "at": "q = (2/19, 1/19, 1/11)", "equivalent_wavevectors": 16, "frequency_cm-1": 49, "speed_km_per_s": 4.4, "lifetime_ps": 53, "percent_of_heat": 1.0}, {"branch": 3, "at": "q = (2/19, 1/19, 1/11)", "equivalent_wavevectors": 16, "frequency_cm-1": 83, "speed_km_per_s": 5.5, "lifetime_ps": 32, "percent_of_heat": 0.9}, {"branch": 2, "at": "q = (1/19, 0, 1/11)", "equivalent_wavevectors": 8, "frequency_cm-1": 33, "speed_km_per_s": 4.1, "lifetime_ps": 81, "percent_of_heat": 0.9}, {"branch": 1, "at": "q = (3/19, 1/19, 2/11)", "equivalent_wavevectors": 16, "frequency_cm-1": 46, "speed_km_per_s": 5.0, "lifetime_ps": 38, "percent_of_heat": 0.8}], "heat_capacity_weighted_anharmonic_linewidth_percent_of_frequency": 0.86, "cubic_forces_at_classical_thermal_displacements_percent_of_harmonic": 18, "four_phonon_percent_of_heat_carrying_phonons_scattering": 11, "tunnelling_percent_of_conductivity": 1}, "measured": ["Measured on CuO (C2/c): thermal conductivity 17.7 W/(m K) (ceramic, 311 K, bulk density 6.76 g/cm3).", "Measured on CuO (C2/c): thermal conductivity 17.7 W/(m K) (ceramic, 310.9 K).", "Measured on CuO (C2/c): thermal conductivity 13.5 W/(m K) (298 K).", "Measured on CuO (C2/c): thermal conductivity 17.6 W/(m K) (300 K)."], "ground_state": {"method": "r²SCAN", "program": "dft", "energy_above_hull_meV_per_atom": 9, "magnetic_order": "antiferromagnetic"}, "notes_on_the_results": {"notes": ["The forces are those of the antiferromagnetic state that was calculated, at 0 K. Its spins then have less symmetry than the crystal, so the fit averages the force constants over their domains, and misses the harmonic forces by 6.0%. Heat that the spins carry is left out, and so is their scattering of phonons. That scattering would lower the lattice's part, above all where the spins are disordered. In our test at 300 K, MnF₂, MnO and MnTe, and NiO and Fe₂O₃ with a U, came out at 0.7 to 1.4 times their measured conductivities, but Cr₂O₃ at 3.4 times.", "The conductivity would be 15% higher without four-phonon scattering, and 7% lower in the relaxation-time approximation.", "Our own correction for the longest sound waves, which phono3py's mesh samples poorly, gives 3% of the conductivity.", "By the fitted force constants, the lowest optical mode at Γ is 178 cm⁻¹, moving the atoms mostly perpendicular to c, with 95% of its kinetic energy on Cu; and the lowest mode of the waves that double the cell, at Z, is 38 cm⁻¹, moving the atoms mostly perpendicular to c, with 68% of its kinetic energy on Cu and 32% on O. Under 40 cm⁻¹ the fit can be off by tens of cm⁻¹, and can hide a weak instability.", "A separate calculation of its harmonic spectrum, by frozen waves, found no imaginary mode at its own wavevectors.", "The remaining notes are on the crystal's structure and ground state.", "The crystal's relaxation began in space group Cccm with 4 atoms in the primitive cell, and ended within 0.03 Å of the higher symmetry of space group P4_2/mmc.", "The crystal lies 9 meV per atom above another structure of this formula, one from the Materials Project in space group C2/c. That structure was calculated in its measured magnetic order, which our search of orders doesn't reach.", "Without a U, the gap in r²SCAN of a compound with moments on an open d shell can be several times too narrow."]}, "run_times": {"this_property": ["Drawing of randomly displaced supercells: 1 s on 4 vCPUs (AMD EPYC).", "r²SCAN single point, 74 runs (spin-polarised): from 22 s (24 atoms, 75 k-points) to 2.0 min (40 atoms, 108 k-points) on 16 vCPUs (AMD EPYC), summing to 63 min.", "PBEsol+U single point, 5 runs (8 atoms, spin-polarised): from 8 s (120 k-points) to 23 s (512 k-points) on 4 vCPUs (AMD EPYC), summing to 62 s.", "PBEsol+U search for the lowest filling of the orbitals, 2 runs (8 atoms, 32 k-points, spin-polarised, light settings): 4 to 6 s each on 4 vCPUs (AMD EPYC).", "PBEsol+U relaxation (8 atoms, 200 k-points, spin-polarised, 6 steps): 21 s on 4 vCPUs (AMD EPYC).", "PBEsol+U relaxation (8 atoms, 480 k-points, spin-polarised, 2 steps): 10 s on 16 vCPUs (AMD EPYC).", "PBEsol+U single point with band energies (8 atoms, 480 k-points, bands at 211 k-points, spin-polarised): 14 s on 16 vCPUs (AMD EPYC).", "PBEsol+U single point with band energies (8 atoms, 480 k-points, bands at 30 k-points, spin-polarised): 21 s on 4 vCPUs (AMD EPYC).", "PBEsol+U DFPT permittivity and Born charges with their ground state (8 atoms, 243 k-points, 400-point k-mesh for the field's response in a reduced basis, 864-point k-mesh for the sum of the electric susceptibility, spin-polarised): 3.6 min on 16 vCPUs (AMD EPYC).", "phono3py and FourPhonon, phonon Boltzmann transport with three-phonon scattering and randomly sampled four-phonon processes, after a fit of force constants to given forces (4 atoms, 3,971 three-phonon q-points): 3.1 min on 16 vCPUs (AMD EPYC).", "Together these used 19 vCPU-hours."]}}